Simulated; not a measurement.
{"material": "amorphous SiO₂/largely crystalline HfO₂ with an oxide layer of 50% Na and 50% Zr", "family": "dipole layers between amorphous silica and largely crystalline hafnia", "design": {"dopant": "Zr", "codopant": "Na", "share": 50}, "added_cations_1e14_per_cm2": {"Na": 3.63, "Zr": 3.63}, "method": "Learned potentials made this structure. NEP89 quenched the two films, and PET-MAD relaxed them, and then, with every mass set to 25 u, melted the middle of the stack at 5000 K, held it at 3200 K for 4.5 ps, cooled it to 1400 K in 9 ps and then to 100 K, and relaxed it. r²SCAN at 500 eV (PAW, Γ point, dipole correction) then relaxed it for up to 12 steps, towards 0.12 eV/Å. Atoms tagged 0 stayed where the potentials put them, and those tagged 2 moved as one body. The undoped stacks' and crystalline oxides' values were calculated beforehand in the DFT code, with the same PAW files. A threshold shift is the vacuum step of a blank, which is the same stack with a layer of HfO₂, less this stack's.", "check_against_measurements": "This method missed its check: for six elements, differences between mean shifts were 0.32 V off, where 0.25 was allowed and predicting no change gives 0.44. That supports a large change's direction, and not its size. The other quantities are unchecked. No measured shift was compared for Na. No measured shift was compared for Zr.", "limits": "There is no silicon channel, gate metal or fixed charge, and the layer was put at the interface by hand. The potentials have no explicit long-range electrostatics. PET-MAD's energies favour large dipoles more than r²SCAN's do, so it probably exaggerates differences between layers. The slab's free faces can set its gap. The melt's height is fixed by an assumed volume for each oxide, which the added thickness mostly repeats.", "note": "This is one small glass. Its step scatters from glass to glass by 0.6 to 1.2 V, depending on the layer, so only the mean of many is a prediction. A state's shares are as the DFT code divides it among the atoms, and another division would give other shares.", "zero_of_the_shifts": "The blank only adds HfO₂ to HfO₂, which should shift nothing, yet its vacuum step lies 0.26 ± 0.05 V from that of the stack with no layer, for an unknown cause. So the zero of these shifts is unsure by about that much, and those from the blank were mostly more negative than the measured ones.", "threshold_shift_of_all_cells_V": {"mean": -0.966, "standard_error": 0.083, "cells": 127, "mean_from_the_stack_with_no_layer": -0.701}, "r2SCAN": {"vacuum_step_hafnia_less_silica_eV": -0.304, "slab_gap_eV": 4.335, "highest_filled_state_shares": {"Si": 0.0, "O": 0.95, "Hf": 0.05, "Na": 0.0, "Zr": 0.0}, "lowest_empty_state_shares": {"Si": 0.03, "O": 0.44, "Hf": 0.23, "Na": 0.02, "Zr": 0.29}, "threshold_shift_V": -1.562, "largest_force_left_eV_per_angstrom": 0.103, "dopants": {"Na": {"effective_coordination_number": 5.25, "oxygen_bond_angstrom": 2.408, "share_of_its_oxygens_on_Si": 0.75, "share_of_its_oxygens_on_Hf": 0.3}, "Zr": {"effective_coordination_number": 5.18, "oxygen_bond_angstrom": 2.066, "share_of_its_oxygens_on_Si": 0.45, "share_of_its_oxygens_on_Hf": 0.65}}, "Si_O_Si_bridges": 42, "oxygens_on_one_Si": 12, "O_O_bonds": 0}, "structure_from_the_learned_potentials": {"cell_angstrom": [10.5, 10.5, 29.0], "elements": "Si O O O O Si O Si O O O O O O O O Si O O O O Si Si O Si Si Si Si O O O O O O O O O Si O O O Si Si O O O Si O Si Si Si Si O O Si O O O O O O O Si Si O O Si Si O Si O O O O O O O Hf O O O O O O Hf Hf Hf Hf Hf Hf Hf O O Hf Hf Hf Hf Hf Hf Hf Hf Hf Hf O O O O O Hf O O O Hf O O Hf O O O O O O O O O O O O O Hf O O Hf O O O O O Hf O O O O O O Na O Zr O Na Zr Na O O O O Zr O O O Na Zr", "tags": "000001100110010111111111100010001000000110111110011101001001010011111110221112121112121112222121111112212212211121221112221222122211222211122112111111111111111111", "positions_angstrom": [[9.438, 1.567, 7.558], [3.667, 6.087, 7.717], [10.252, 8.343, 5.938], [7.912, 2.169, 7.711], [0.241, 3.894, 8.839], [1.743, 5.319, 12.014], [6.591, 2.844, 14.403], [0.986, 3.529, 7.466], [6.335, 0.138, 7.472], [7.079, 6.013, 11.676], [4.69, 10.265, 11.065], [3.45, 8.221, 9.241], [4.907, 9.695, 5.581], [1.344, 1.829, 11.039], [9.073, 8.654, 8.437], [2.491, 0.47, 16.027], [9.662, 1.997, 14.516], [6.289, 1.305, 12.141], [1.264, 5.554, 10.458], [3.004, 8.861, 12.487], [0.53, 5.974, 12.908], [6.269, 7.167, 10.918], [7.183, 2.322, 13.013], [9.428, 4.67, 11.179], [10.312, 5.063, 9.881], [6.342, 1.71, 7.828], [2.511, 9.424, 8.651], [1.383, 8.343, 6.141], [8.339, 9.0, 12.981], [2.467, 2.821, 7.588], [5.47, 8.047, 7.521], [5.261, 2.635, 7.012], [9.098, 4.801, 16.386], [9.355, 0.16, 6.777], [1.267, 4.969, 6.792], [10.402, 2.577, 6.702], [9.43, 6.233, 9.178], [3.481, 10.419, 5.992], [10.253, 1.352, 8.952], [1.652, 10.119, 9.8], [5.287, 6.546, 9.775], [2.72, 5.62, 6.471], [2.561, 2.313, 11.982], [7.402, 3.508, 11.972], [5.873, 1.69, 9.436], [5.531, 8.03, 12.066], [1.958, 1.443, 14.848], [7.583, 8.795, 6.192], [6.082, 9.27, 6.657], [5.244, 1.285, 10.889], [4.53, 9.312, 12.411], [8.934, 7.695, 9.696], [2.229, 6.995, 5.707], [10.003, 10.498, 11.328], [9.071, 9.065, 6.848], [2.196, 9.582, 5.422], [2.939, 6.321, 12.338], [1.453, 8.596, 7.747], [3.56, 4.339, 5.804], [7.394, 7.969, 10.092], [3.37, 10.364, 7.633], [9.895, 8.021, 10.952], [4.518, 7.212, 8.53], [3.714, 2.834, 6.491], [4.9, 9.879, 13.904], [8.351, 5.276, 13.744], [9.706, 9.113, 12.228], [8.145, 4.908, 12.16], [2.698, 1.52, 13.406], [0.484, 0.701, 10.272], [3.972, 2.266, 11.193], [3.457, 1.497, 5.561], [0.415, 9.769, 21.551], [3.919, 1.995, 21.759], [5.731, 8.357, 16.009], [8.967, 1.97, 15.957], [2.403, 0.531, 19.136], [7.418, 0.523, 23.14], [2.94, 5.559, 17.563], [7.414, 9.769, 21.553], [2.668, 8.28, 15.383], [5.381, 3.227, 19.902], [5.218, 5.896, 18.906], [5.666, 6.93, 23.571], [9.079, 2.455, 17.914], [3.917, 0.521, 23.139], [10.269, 5.297, 14.73], [7.389, 9.778, 19.475], [2.002, 7.211, 18.38], [2.166, 8.36, 22.036], [9.166, 3.113, 22.055], [9.164, 4.487, 23.525], [2.167, 1.673, 23.575], [9.006, 6.8, 17.229], [5.666, 8.36, 22.035], [0.536, 9.886, 19.368], [2.003, 2.062, 17.879], [5.712, 1.952, 18.426], [5.831, 7.419, 17.829], [3.885, 4.597, 19.394], [4.036, 9.833, 19.366], [7.415, 5.779, 23.15], [3.915, 5.78, 23.15], [7.096, 6.164, 16.8], [9.165, 6.928, 23.571], [5.664, 9.734, 23.503], [10.497, 6.181, 18.458], [2.164, 4.487, 23.524], [5.667, 3.112, 22.056], [4.761, 0.281, 17.529], [5.719, 8.514, 19.735], [3.875, 3.068, 17.748], [0.416, 5.779, 23.149], [5.104, 4.895, 15.471], [3.914, 4.52, 21.57], [0.417, 0.523, 23.139], [9.236, 9.119, 19.946], [7.716, 1.002, 18.495], [0.596, 8.617, 17.843], [0.415, 4.521, 21.569], [5.666, 4.488, 23.524], [7.416, 4.521, 21.57], [2.192, 8.597, 19.916], [0.416, 1.998, 21.76], [9.169, 9.732, 23.504], [2.165, 6.929, 23.569], [0.42, 0.951, 14.57], [3.916, 7.243, 21.754], [0.415, 7.242, 21.752], [9.166, 8.358, 22.036], [9.324, 3.382, 19.771], [2.176, 5.85, 19.871], [2.168, 3.112, 22.056], [9.167, 1.672, 23.577], [7.416, 7.242, 21.753], [7.418, 1.997, 21.761], [2.122, 3.208, 19.764], [1.806, 5.656, 15.052], [0.514, 4.527, 19.495], [5.669, 1.672, 23.578], [2.167, 9.734, 23.504], [9.828, 7.209, 15.536], [3.791, 8.328, 17.879], [3.911, 9.768, 21.551], [0.518, 3.426, 17.756], [0.414, 9.387, 15.689], [0.467, 8.78, 13.207], [4.154, 9.505, 15.869], [8.555, 1.507, 13.415], [7.148, 10.273, 14.29], [3.247, 4.56, 15.925], [1.768, 7.869, 10.766], [5.621, 0.536, 19.874], [2.183, 3.826, 12.369], [2.118, 2.83, 15.698], [10.296, 3.404, 14.126], [7.042, 4.312, 15.78], [7.71, 8.285, 18.047], [7.023, 3.203, 17.428], [0.046, 0.992, 18.241], [7.057, 7.396, 14.002], [1.975, 7.56, 13.692]]}, "structure_after_r2SCAN": {"cell_angstrom": [10.5, 10.5, 29.0], "elements": "Si O O O O Si O Si O O O O O O O O Si O O O O Si Si O Si Si Si Si O O O O O O O O O Si O O O Si Si O O O Si O Si Si Si Si O O Si O O O O O O O Si Si O O Si Si O Si O O O O O O O Hf O O O O O O Hf Hf Hf Hf Hf Hf Hf O O Hf Hf Hf Hf Hf Hf Hf Hf Hf Hf O O O O O Hf O O O Hf O O Hf O O O O O O O O O O O O O Hf O O Hf O O O O O Hf O O O O O O Na O Zr O Na Zr Na O O O O Zr O O O Na Zr", "tags": "000001100110010111111111100010001000000110111110011101001001010011111110221112121112121112222121111112212212211121221112221222122211222211122112111111111111111111", "positions_angstrom": [[9.438, 1.567, 7.558], [3.667, 6.087, 7.717], [10.252, 8.343, 5.938], [7.912, 2.169, 7.711], [0.241, 3.894, 8.839], [1.873, 5.381, 11.878], [6.752, 2.738, 14.371], [0.986, 3.529, 7.466], [6.335, 0.138, 7.472], [7.152, 6.036, 11.711], [4.74, 10.259, 10.968], [3.45, 8.221, 9.241], [4.907, 9.695, 5.581], [1.355, 1.876, 10.974], [9.073, 8.654, 8.437], [2.711, 0.507, 15.82], [9.871, 1.976, 14.233], [6.324, 1.311, 12.07], [1.312, 5.615, 10.35], [3.057, 8.913, 12.464], [0.655, 5.989, 12.799], [6.292, 7.137, 10.908], [7.27, 2.285, 12.928], [9.491, 4.67, 11.166], [10.345, 5.083, 9.861], [6.342, 1.71, 7.828], [2.511, 9.424, 8.651], [1.383, 8.343, 6.141], [8.409, 9.014, 13.0], [2.467, 2.821, 7.588], [5.47, 8.047, 7.521], [5.261, 2.635, 7.012], [9.459, 4.775, 16.284], [9.355, 0.16, 6.777], [1.267, 4.969, 6.792], [10.402, 2.577, 6.702], [9.43, 6.233, 9.178], [3.481, 10.419, 5.992], [10.253, 1.352, 8.952], [1.664, 10.132, 9.793], [5.306, 6.524, 9.76], [2.72, 5.62, 6.471], [2.648, 2.36, 11.806], [7.417, 3.527, 11.931], [5.957, 1.704, 9.413], [5.56, 8.029, 12.028], [2.177, 1.467, 14.627], [7.583, 8.795, 6.192], [6.082, 9.27, 6.657], [5.292, 1.278, 10.822], [4.585, 9.335, 12.331], [8.935, 7.692, 9.689], [2.229, 6.995, 5.707], [10.028, 10.499, 11.299], [9.071, 9.065, 6.848], [2.196, 9.582, 5.422], [3.034, 6.414, 12.199], [1.453, 8.596, 7.747], [3.56, 4.339, 5.804], [7.393, 7.947, 10.064], [3.37, 10.364, 7.633], [9.891, 8.02, 10.939], [4.518, 7.212, 8.53], [3.714, 2.834, 6.491], [5.001, 9.967, 13.77], [8.509, 5.176, 13.73], [9.754, 9.119, 12.208], [8.213, 4.893, 12.141], [2.901, 1.539, 13.186], [0.5, 0.718, 10.257], [4.02, 2.277, 10.97], [3.457, 1.497, 5.561], [0.839, 9.826, 21.24], [4.343, 2.052, 21.448], [6.024, 8.465, 15.735], [9.247, 2.02, 15.698], [2.79, 0.58, 18.87], [7.842, 0.58, 22.829], [3.335, 5.639, 17.242], [7.838, 9.825, 21.242], [2.844, 8.253, 15.328], [5.759, 3.27, 19.584], [5.655, 5.923, 18.546], [6.09, 6.986, 23.26], [9.449, 2.585, 17.64], [4.341, 0.578, 22.828], [10.616, 5.161, 14.612], [7.804, 9.847, 19.168], [2.378, 7.278, 18.06], [2.59, 8.417, 21.725], [9.591, 3.17, 21.744], [9.589, 4.544, 23.214], [2.592, 1.73, 23.264], [9.404, 6.851, 16.982], [6.091, 8.416, 21.724], [0.931, 9.954, 19.078], [2.364, 2.1, 17.613], [6.102, 2.001, 18.122], [6.228, 7.492, 17.518], [4.299, 4.665, 19.077], [4.428, 9.891, 19.096], [7.84, 5.836, 22.839], [4.34, 5.837, 22.839], [7.498, 6.288, 16.422], [9.59, 6.985, 23.26], [6.089, 9.791, 23.192], [10.895, 6.247, 18.202], [2.588, 4.544, 23.213], [6.092, 3.168, 21.745], [5.068, 0.362, 17.238], [6.14, 8.573, 19.417], [4.25, 3.143, 17.396], [0.84, 5.836, 22.838], [5.466, 5.024, 15.194], [4.338, 4.576, 21.26], [0.841, 0.58, 22.828], [9.638, 9.165, 19.642], [8.11, 1.081, 18.2], [0.949, 8.682, 17.57], [0.839, 4.578, 21.258], [6.09, 4.544, 23.213], [7.841, 4.578, 21.258], [2.58, 8.649, 19.608], [0.841, 2.055, 21.449], [9.593, 9.789, 23.193], [2.589, 6.986, 23.258], [0.648, 0.953, 14.32], [4.341, 7.3, 21.443], [0.839, 7.299, 21.441], [9.591, 8.415, 21.725], [9.741, 3.452, 19.493], [2.604, 5.914, 19.551], [2.592, 3.168, 21.745], [9.591, 1.728, 23.266], [7.84, 7.299, 21.442], [7.842, 2.054, 21.45], [2.546, 3.266, 19.461], [2.119, 5.571, 14.816], [0.94, 4.592, 19.206], [6.093, 1.729, 23.267], [2.592, 9.791, 23.193], [10.307, 7.141, 15.312], [4.188, 8.377, 17.635], [4.336, 9.825, 21.24], [0.92, 3.504, 17.47], [0.569, 9.502, 15.523], [0.558, 8.793, 13.116], [4.354, 9.527, 15.706], [8.694, 1.504, 13.204], [7.25, 10.279, 14.338], [3.642, 4.548, 15.675], [1.737, 7.95, 10.789], [6.028, 0.586, 19.565], [2.354, 3.89, 12.173], [2.385, 2.869, 15.42], [10.52, 3.362, 13.786], [7.364, 4.377, 15.54], [8.115, 8.375, 17.712], [7.402, 3.313, 17.22], [0.429, 1.076, 17.959], [7.125, 7.377, 13.952], [2.062, 7.568, 13.654]]}, "run_times": ["melt and quench of 2 cells with the learned potential PET-MAD, 64 runs (162 atoms): 2,088 to 6,656 s each on 4 vCPUs (AMD EPYC, Intel Xeon).", "r²SCAN relaxation, 127 runs (162 atoms): 109 to 982 s each on 16 vCPUs (AMD EPYC, Intel Xeon).", "HSE06 single point, 4 runs (162 atoms): 477 to 1,001 s each on 16 vCPUs (AMD EPYC, Intel Xeon)."]}